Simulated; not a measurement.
{"formula": "YCo2B2", "space_group": "C2/c", "property": "electric field gradients and quadrupole couplings", "method": {"name": "r²SCAN", "program": "dft", "known_error": "In our tests on 74 crystals, none a known magnet or with a U, 83 quadrupole couplings lay typically 10% from the measured ones, but small ones can be far off, and in four salts with nearly degenerate d orbitals Fe's Mössbauer splittings were mostly 1.6 to 3 times too large."}, "notes": ["The gradients are for atoms at rest. Vzz is the tensor's principal value of largest size. A coupling is the size of eQVzz/h, for the isotope's tabulated quadrupole moment Q (Stone, IAEA, INDC(NDS)-0833, 2021).", "The gradients are those of the magnetic state, whose order, uneven filling of the orbitals or slight distortion can give a site a gradient or an asymmetry that the structure's symmetry forbids. Where it makes a site's atoms differ, the largest is given. An NQR line leaves out the hyperfine field of that order, which would split it.", "The remaining notes are on the crystal's structure and ground state.", "r²SCAN puts the magnetic metals Cr, Fe and Co too low in energy beside many of their compounds, so one that has been made can seem unstable, most of all where that element is among its competing phases."], "caution": "Some of these results are doubtful; see the notes after them.", "structure": {"cell": {"a": 8.406, "b": 5.046, "c": 6.975, "beta": 127.26}, "sites": [["Y", "4e", 0, 0.1242, 0.25], ["Co", "8f", 0.1303, 0.3967, 0.701], ["B", "8f", 0.164, 0.333, 0.0161]], "relaxed_in": "r²SCAN", "starting_structure": "a guess, made by putting other elements into another crystal's structure, and relaxing or resizing it with learned potentials"}, "values": {"sites": {"Y": {"Vzz_1e21_V_per_m2": 7.04, "asymmetry": 0.03}, "Co": {"Vzz_1e21_V_per_m2": -3.33, "asymmetry": 0.91, "isotope": "59Co", "quadrupole_coupling_size_MHz": 33.8, "highest_NQR_line_MHz": 6.6}, "B": {"Vzz_1e21_V_per_m2": 0.95, "asymmetry": 0.32, "Vzz_axis": "at 85° to its shortest bond (to B)", "isotope": "11B", "quadrupole_coupling_size_MHz": 0.932, "highest_NQR_line_MHz": 0.474}}}, "ground_state": {"method": "r²SCAN", "program": "dft", "energy_above_hull_meV_per_atom": 77, "magnetic_order": "antiferromagnetic"}, "notes_on_the_results": {"notes": ["By Löwdin's projections, B's p orbital along the axis of Vzz holds 0.86 electrons, and the two across it 0.95 each on average. These counts move charge from anions to cations, so they compare only between sites with like neighbours, and to about 0.03 electron. In our tests an imbalance of under 0.2 electron followed the gradient poorly.", "At Y and Co, a coarser mesh of k-points may change the gradient by up to a quarter, or by 0.04 × 10²¹ V/m² where it is small.", "Where the asymmetry is near 1, Vzz's sign and axis say little.", "The remaining notes are on the crystal's structure and ground state.", "The crystal lies 77 meV per atom above another structure of this formula, a measured one (COD 1511008) in space group I4/mmm.", "DFT often gives a metal weak moments that the real one lacks, so this one's may not be real."]}, "run_times": {"this_property": ["r²SCAN single point with electric field gradients, 2 runs (20 atoms, spin-polarised): 34 s (350 k-points) and 1.7 min (768 k-points) on 16 vCPUs.", "r²SCAN single point (20 atoms, 360 k-points, spin-polarised): 59 s on 16 vCPUs (Intel Xeon).", "Together these used 53 vCPU-minutes."]}}